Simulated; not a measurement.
{"formula": "K6TaAs4", "space_group": "P6_3mc", "property": "Bader charges", "method": {"name": "r²SCAN+rVV10, with Bader's analysis of the density", "program": "our DFT code", "known_error": "In our tests on over 100 crystals, our DFT code's and VASP's mean charges of an element differed by 0.01 e in the median, and by about 0.3 e at most, in perchlorates, where our DFT code's match a calculation with all the electrons."}, "notes": ["Sites are numbered by element in the order of the structure's list, and are given only where an element's atoms differ by 0.05 e or more.", "A Bader charge is not an oxidation state: in a salt it's usually smaller, and in an alloy it also counts how the atoms share the space.", "Our own script averages the atoms' charges, and gives any maximum of the density on a bond between two like atoms of a non-metal or metalloid to those atoms.", "Electrons between the atoms, as in an electride, count as an atom's unless the density has a maximum there.", "The values leave out spin–orbit coupling.", "The remaining notes are on the crystal's structure and ground state.", "r²SCAN+rVV10 can give a metal moments that are too large, or that the real one lacks, and can choose the wrong order."], "structure": {"cell": {"a": 10.349, "c": 8.093}, "sites": [["K", "6c", 0.1444, 0.8556, 0], ["K", "6c", 0.4689, 0.5311, 0.3136], ["Ta", "2b", "1/3", "2/3", 0.7028], ["As", "2b", "1/3", "2/3", 0.0069], ["As", "6c", 0.2013, 0.7987, 0.6097]], "relaxed_in": "r²SCAN+rVV10", "starting_structure": "a calculated one from the Alexandria database"}, "values": {"mean_charges_e": {"K": 0.76, "Ta": 1.4, "As": -1.49}, "charges_of_unlike_sites_e": {"As1": -1.42, "As2": -1.51}, "mean_basin_volumes_Å3": {"K": 24.0, "Ta": 18.3, "As": 49.6}}, "ground_state": {"method": "r²SCAN+rVV10", "program": "our DFT code", "energy_above_hull_meV_per_atom": 13, "magnetic_order": "ferromagnetic", "kind_of_order_is_decided_in_this_method": false}, "notes_on_the_results": {"notes": ["The basins leave out 4% of the cell, where the density is under 0.001 electrons per bohr³.", "The remaining notes are on the crystal's structure and ground state.", "The ground state's Fermi level lies less than 0.1 eV below a gap of about 1.3 eV, with 2 holes between them for every 22 atoms."]}, "run_times": {"this_property": ["Our DFT code, r²SCAN+rVV10 single point with Bader charges (22 atoms, 150 k-points, spin-polarised): 4.0 min on 16 vCPUs (Intel Xeon)."]}}